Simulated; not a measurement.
{"material": "amorphous Ti₄₀Al₃₃Hf₂₇ oxide", "nominal_atomic_percent": {"Al": 11.64, "Hf": 9.52, "O": 64.73, "Ti": 14.11}, "how_its_cells_were_made": "The learned potential PET-MAD-S 1.6 cooled 6 melts of about 101 atoms (starting temperature 3600 to 4300 K) at 78 to 94 K/ps, with its pressure corrected to DFT's, to 45% of their starting temperature, and then to 300 K in a few ps. VASP, in r²SCAN+rVV10 without spin, then relaxed each glass's atoms and volume at 0 K. Springs kept the hot anions from pairing. So fast a quench leaves more disorder than a real glass has, and the composition may really crystallise or unmix.", "cell": "Number 3 of 6. One cell's values scatter about the glass's.", "atoms_in_the_cell": {"Al": 12, "Hf": 10, "O": 66, "Ti": 14}, "structure": {"method": "A learned potential's quench, last relaxed in r²SCAN+rVV10 by our DFT code.", "cubic_cell_side_angstrom": 10.487, "positions_angstrom": {"Al": [[4.52, 9.93, 5.38], [7.95, 6.91, 3.35], [4.91, 0.05, 0.33], [7.03, 2.01, 10.34], [6.11, 10.22, 8.02], [8.39, 3.82, 2.42], [4.19, 2.34, 6.37], [7.98, 9.86, 10.01], [5.87, 4.23, 4.0], [5.36, 7.71, 1.62], [3.96, 5.24, 6.38], [6.84, 9.55, 2.89]], "Hf": [[6.15, 4.78, 0.66], [7.02, 1.53, 4.73], [2.62, 6.11, 0.58], [1.76, 0.75, 7.1], [0.83, 5.71, 8.49], [6.5, 6.88, 8.62], [9.73, 2.82, 9.79], [6.7, 3.42, 7.66], [10.2, 8.2, 0.83], [1.55, 7.73, 6.13]], "O": [[8.06, 2.47, 6.31], [5.0, 5.58, 4.89], [6.32, 7.75, 3.09], [5.42, 2.87, 5.13], [10.47, 10.11, 6.76], [9.58, 2.37, 2.49], [2.98, 3.78, 5.71], [1.28, 7.39, 2.05], [3.77, 7.13, 2.01], [5.17, 6.61, 7.12], [7.42, 3.29, 3.8], [0.77, 6.69, 10.28], [1.47, 8.96, 4.45], [5.66, 9.14, 6.54], [7.62, 0.72, 2.85], [4.69, 3.99, 7.48], [8.13, 10.31, 7.99], [0.63, 7.71, 7.97], [8.73, 1.06, 0.18], [0.47, 10.08, 1.08], [5.62, 2.98, 9.67], [0.0, 1.81, 8.25], [5.77, 10.41, 4.22], [3.18, 9.98, 0.59], [2.43, 2.11, 2.48], [4.5, 10.05, 8.95], [5.15, 1.5, 1.4], [0.75, 2.29, 0.51], [3.01, 2.18, 7.86], [1.64, 10.48, 9.1], [9.86, 4.62, 9.15], [0.62, 4.04, 3.94], [0.04, 5.11, 6.56], [8.36, 9.32, 1.24], [6.9, 5.02, 9.17], [5.77, 1.4, 7.16], [2.32, 4.66, 9.26], [4.11, 4.59, 0.33], [5.98, 6.75, 0.28], [3.17, 2.11, 10.41], [7.68, 3.36, 0.82], [5.06, 3.97, 2.46], [2.63, 9.2, 7.12], [5.65, 9.41, 1.46], [2.5, 6.14, 6.92], [9.94, 7.84, 5.82], [6.46, 0.44, 9.9], [7.22, 5.36, 2.48], [7.55, 4.87, 6.55], [1.8, 6.44, 4.35], [10.37, 0.15, 3.44], [9.28, 5.83, 4.2], [8.52, 0.28, 5.45], [3.99, 8.3, 4.71], [0.76, 2.09, 5.89], [7.34, 6.98, 5.17], [3.43, 0.79, 5.76], [3.34, 7.45, 9.64], [9.45, 8.81, 9.53], [9.31, 6.99, 2.1], [8.43, 8.78, 3.76], [1.82, 4.75, 1.87], [9.91, 4.59, 1.77], [7.99, 2.39, 8.79], [6.77, 8.73, 9.14], [8.34, 7.13, 7.66]], "Ti": [[1.15, 3.8, 5.62], [0.87, 3.13, 2.26], [3.92, 2.76, 1.63], [1.79, 0.63, 0.33], [2.51, 7.8, 3.44], [3.01, 9.08, 9.0], [9.75, 9.56, 4.71], [9.07, 1.19, 7.13], [9.5, 8.64, 7.69], [3.73, 3.37, 9.19], [5.62, 7.37, 5.43], [9.26, 0.56, 2.03], [0.21, 5.83, 2.88], [8.82, 5.99, 6.06]]}}, "density": {"method": "The volume that VASP's r²SCAN+rVV10 gave after the learned potential's quench.", "known_error": "It was 4% from the measured density (root mean square) in 45 oxide glasses and dense films.", "g_per_cm3": 5.52}, "thermal_conductivity": {"method": "Calculated by the harmonic theory of Allen and Feldman, in r²SCAN+rVV10 without spin, by our plane-wave PAW DFT code. That relaxed the cell's atoms again at its volume, to 0.003 eV/Å, and found its force constants by perturbation theory, at 500 eV and Γ. They were interpolated to 4×4×4 wavevectors, with the long-ranged forces of the Born charges. A mode's diffusivity sums its couplings to the others by the heat flux, and we gave that sum's delta function a Gaussian's standard deviation of 1.3 meV, which is four spacings of the lower half of the modes. The modes have Bose–Einstein statistics, and the structure is frozen at every temperature. Anharmonicity, the long free paths of sound waves, any electrons' heat and a film's interfaces are left out.", "known_error": "It usually reads low, and it failed its check on films. For about 55 bulk oxide glasses at room temperature, it gave a median 0.8 of the measured value, and 0.65 to 1.1 for eight in ten. About a quarter of those were measured as diffusivities, which we multiplied by our own heat capacities. For 19 oxide and nitride films the median was 0.8 too, but that range was 0.5 to 1.6, and it predicted the changes between one laboratory's films no better than assuming none. In–Zn and In–Ga–Zn oxides read 0.45 to 0.75, and no oxide of Hf or Zr could be checked. Other temperatures are nearly unchecked, and the cold values can be much lower still, as Si₃N₄'s was at 100 K.", "cautions": ["Some of these results are doubtful; see the notes after them."], "at_300_k_w_per_m_k": 1.06, "along_x_y_and_z_at_300_k_w_per_m_k": [1.06, 1.13, 0.998], "by_temperature_w_per_m_k": {"100 K": 0.445, "150 K": 0.665, "200 K": 0.839, "250 K": 0.969, "300 K": 1.06, "400 K": 1.19, "500 K": 1.26, "600 K": 1.3}, "notes_on_the_results": {"cautions": ["In this cell, some interpolated modes away from Γ are imaginary, and are left out.", "In this cell, halving or doubling the Gaussian changes the value at 100 K by 13%."]}}, "dielectric_response": {"method": "Perturbation theory in r²SCAN+rVV10 by our DFT code, on a shifted 2×2×2 mesh, with the ions' part from the harmonic modes at Γ. One soft mode can dominate that part in a cell.", "known_error": "These weren't themselves checked against measurements. In 356 oxide cells both constants were a median 2% above those of a method in VASP, whose static constant erred by about 25% against measured oxides. That one was 1.6 to 1.8 times too high for five of nine films with much La or Zr, and only 0.4 to 0.6 of the four highest measured constants, those of Nb₂O₅, SrTa₂O₆, LaLuO₃ and a bismuth borate.", "electronic_dielectric_constant": 4.36, "static_dielectric_constant": 22.5, "mean_born_charges_e": {"Al": 3.21, "Hf": 4.99, "O": -2.34, "Ti": 4.72}}, "run_times": ["r²SCAN+rVV10 relaxation, perturbation theory with a field and Allen–Feldman sums in our DFT code (102 atoms): 551 s on 16 vCPUs (AMD EPYC)."]}